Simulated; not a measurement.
{"formula": "Zr3Cu4", "space_group": "I4/mmm", "property": "relaxed structure and formation energy", "method": {"name": "r²SCAN", "program": "dft", "known_error": "On alloys and other crystals with few anions or none in our tests, it missed measured formation enthalpies by 0.05 eV per atom and volumes by 1.5% on average. Its competing phases and elements may have used any of our builds. Put on one zero, their energies agreed within 0.13 meV per atom in nine of ten, but about one magnetic run in fifty ended in another state."}, "notes": ["A learned potential took the relaxation's first steps, and DFT finished it. No distortion of lower symmetry was looked for, except any that an order of spins or orbitals brings, so the crystal may be unstable against one.", "The hull is built from a list of measured and predicted phases of these elements, in the same method. Most of those were relaxed by a learned potential and then loosely by DFT, which in a few left the potential's cell as it was.", "In our tests the cohesive energies of 22 transition metals missed by 0.4 eV per atom on average, and a compound carries its elements' errors in proportion.", "The states at the Fermi level are averaged over about 0.1 eV.", "A label such as Zr1 counts that element's sites, in the structure's order.", "The formation energy is relative to ω-Zr (lower in r²SCAN than its usual form) and fcc Cu.", "Our list of phases has no other structure of this formula, so none was compared."], "caution": "Some of these results are doubtful; see the notes after them.", "values": {"formation_energy_eV_per_atom": -0.125, "energy_above_hull_meV_per_atom": 54, "cohesive_energy_eV_per_atom": 4.79, "band_gap_eV": 0.0, "states_at_fermi_level_per_eV_per_atom": 0.38, "unenhanced_sommerfeld_coefficient_mJ_per_K2_per_mol_of_atoms": 0.9, "density_g_per_cm3": 7.61, "volume_Å3_per_atom": 16.46, "magnetic_order": "ferromagnetic", "kind_of_order_is_decided_in_this_method": false, "net_moment_μB_per_formula_unit": 0.37, "dimensions_of_bonding": 3, "is_polar": false, "nearest_neighbours_Å": {"Cu–Cu": 2.63, "Zr–Cu": 2.72}, "neighbours": {"Zr1": "10 Cu (2 at 2.72 and 8 at 2.78 Å) and 4 Zr at 3.30 Å", "Zr2": "5 Cu (1 at 2.77 and 4 at 2.81 Å) and 8 Zr (4 at 3.09 and 4 at 3.30 Å)", "Cu1": "4 Cu at 2.63 Å and 5 Zr (1 at 2.72 and 4 at 2.81 Å)", "Cu2": "5 Cu (4 at 2.63 and 1 at 3.02 Å) and 5 Zr (1 at 2.77 and 4 at 2.78 Å)"}, "lowest_mixture_of_other_formulas": [{"formula": "Zr7Cu10", "space_group": "Cmce", "share_of_atoms": 0.934, "formation_energy_eV_per_atom": -0.183, "structure_is_from": "the Materials Project"}, {"formula": "Zr2Cu", "space_group": "I4/mmm", "share_of_atoms": 0.066, "formation_energy_eV_per_atom": -0.128, "structure_is_from": "the Materials Project"}], "energy_above_that_mixture_meV_per_atom": 54}, "structure": {"cell": {"a": 3.298, "c": 21.187}, "sites": [["Zr", "2a", 0, 0, 0], ["Zr", "4e", 0, 0, 0.298], ["Cu", "4e", 0, 0, 0.1284], ["Cu", "4e", 0, 0, 0.4287]], "relaxed_in": "r²SCAN", "before_relaxation": {"source": "a calculated one from the Alexandria database", "space_group": "I4/mmm", "cell": {"a": 3.313, "c": 21.446}, "sites": [["Zr", "2a", 0, 0, 0], ["Zr", "4e", 0, 0, 0.2975], ["Cu", "4e", 0, 0, 0.1289], ["Cu", "4e", 0, 0, 0.428]]}}, "notes_on_the_results": {"notes": ["The relaxed crystal is itself among the listed phases, one built by analogy with a form of Ti₃Cu₄.", "The magnetic order is undecided, since the lowest states are too close to rank with confidence. DFT often gives a metal weak moments that the real one lacks, so this one's may not be real."]}, "run_times": {"relaxation_and_ground_state": ["The learned potential PET-MAD, first guess at the structure, which DFT may not use (7 atoms): 12 s on 4 vCPUs (AMD EPYC).", "r²SCAN single point, 8 runs: from 7 s (7 atoms, 288 k-points, light settings) to 40 s (14 atoms, 144 k-points, spin-polarised, light settings) on 4 vCPUs (AMD EPYC), summing to 2.5 min.", "r²SCAN single point, 2 runs (14 atoms, spin-polarised): 21 s (512 k-points) and 24 s (196 k-points, light settings) on 16 vCPUs (AMD EPYC).", "r²SCAN relaxation (7 atoms, 324 k-points, spin-polarised, 6 steps): 9 s on 16 vCPUs (AMD EPYC).", "r²SCAN single point with band energies (7 atoms, 1,024 k-points, bands at 198 k-points, spin-polarised): 18 s on 16 vCPUs (AMD EPYC).", "Together these used 30 vCPU-minutes."]}}